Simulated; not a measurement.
{"formula": "Ca10V6O25", "space_group": "P-6", "property": "band gap under pressure", "method": {"name": "r²SCAN, from cells of slightly less and more volume with the shape and atoms relaxed, at 0 K", "program": "dft", "known_error": "In our tests of r²SCAN on nine mostly stiff crystals without moments, the gap's dE/d ln V was on average 1.0 eV from the measured one and its dE/dP 7 meV per GPa, though a soft crystal's error per GPa can be many times that."}, "notes": ["The remaining notes are on the crystal's structure and ground state.", "In our tests on thirteen oxides of pentavalent V, the gap in r²SCAN was from 13% narrower than the measured one to 30% wider, and more often wider."], "caution": "Some of these results are doubtful; see the notes after them.", "values": {"gap_slope_with_pressure_meV_per_GPa": -6.3, "gap_slope_with_log_volume_eV": 0.37, "least_direct_gap_slope_with_log_volume_eV": 0.29, "hydrostatic_bulk_modulus_GPa": 58.4}, "structure": {"cell": {"a": 9.944, "c": 6.86}, "sites": [["Ca", "2g", 0, 0, 0.2448], ["Ca", "2h", "1/3", "2/3", 0.2512], ["Ca", "3j", 0.4591, 0.1013, 0], ["Ca", "3k", 0.3834, 0.3233, 0.5], ["V", "3j", 0.0862, 0.72, 0], ["V", "3k", 0.0264, 0.3044, 0.5], ["O", "1e", "2/3", "1/3", 0], ["O", "3j", 0.0241, 0.8504, 0], ["O", "3j", 0.19, 0.4749, 0], ["O", "3k", 0.076, 0.8802, 0.5], ["O", "3k", 0.1582, 0.4981, 0.5], ["O", "6l", 0.0215, 0.6002, 0.1979], ["O", "6l", 0.3436, 0.097, 0.3069]], "relaxed_in": "r²SCAN", "starting_structure": "a calculated one from the Materials Project"}, "ground_state": {"method": "r²SCAN", "program": "dft", "energy_above_hull_meV_per_atom": 0, "band_gap_eV": 2.69, "magnetic_order": "none"}, "notes_on_the_results": {"notes": ["With 2% less and more volume (steps of 0.02 in ln V), and the shape and atoms relaxed, the pressure changes by +1.17 and −1.16 GPa, which is a bulk modulus of 58.4 GPa. Each 1% of volume changes a by 0.55% and c by −0.09%.", "The r²SCAN gap changes by −11 meV when squeezed and by +4 meV when stretched, so dE/d ln V is 0.37 eV and dE/dP is −6.3 meV per GPa. The two sides differ, so that slope is rough.", "The least direct gap changes by −9 meV when squeezed and by +2 meV when stretched, so its dE/d ln V is 0.29 eV and its dE/dP is −4.9 meV per GPa. The two sides differ, so that slope is rough.", "Its elastic constants didn't settle whether the structure is mechanically stable, and these results are for it with its symmetry kept.", "A slope of under 1 eV in the volume is within the method's error, so even its sign is unsure.", "The remaining notes are on the crystal's structure and ground state.", "The crystal's relaxation began in space group P3 with 41 atoms in the primitive cell, and ended within 0.03 Å of the higher symmetry of space group P-6.", "Learned potentials relaxed some other structures of this formula and put them higher, and DFT didn't calculate them, so one may still be lower."]}, "run_times": {"this_property": ["r²SCAN relaxation in a fixed cell, 7 runs (41 atoms, 72 k-points): from 30 s (1 step) to 82 s (6 steps) on 16 vCPUs (AMD EPYC), summing to 7.0 min.", "r²SCAN single point with band energies, 3 runs (41 atoms, bands at 28 k-points): from 32 s (24 k-points) to 38 s (18 k-points) on 16 vCPUs (AMD EPYC), summing to 1.8 min.", "Together these used 2.3 vCPU-hours."]}}